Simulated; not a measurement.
{"formula": "Fe2(SeO3)3", "space_group": "P6_3/m", "property": "magnetocrystalline anisotropy and orbital moments", "method": {"name": "r²SCAN with spin–orbit coupling, in the projected form, by second variation, without the spins' canting", "program": "dft", "known_error": "On insulators with first-row d³ or high-spin d⁵ ions in our tests, it missed the measured anisotropy by up to 0.35 meV per magnetic atom. On eight of those in the DFT code, second variation missed by up to 0.13 meV, which was half of that crystal's measured value, and gave the wrong sign for one with a tiny anisotropy. r²SCAN has no unique form for spins that can tilt. On 60 random magnets with small cells, in the DFT code but with older PAW data and coarser k-meshes, the spin–orbit part in its multicollinear form, which we trust less, differed from the projected form's by a median of 21%, and had the other sign for 6."}, "notes": ["These values belong to the calculated collinear order, which may well not be the real one, and another order would have others.", "The anisotropy is for 0 K, and includes the dipolar energy. We haven't tested the orbital moments against measurements.", "An element's sites are numbered as they come in the structure.", "The remaining notes are on the crystal's structure and ground state.", "In our tests on oxides, the gap in r²SCAN with a U missed measured ones by 0.5 eV on average, and was about as often too wide as too narrow.", "r²SCAN+U can choose the wrong magnetic order, or give one to a crystal that really has none."], "caution": "Some of these results are doubtful; see the notes after them.", "structure": {"cell": {"a": 7.942, "c": 7.371}, "sites": [["Fe", "4f", "1/3", "2/3", 0.0467], ["Se", "6h", 0.3056, 0.0331, 0.25], ["O", "6h", 0.1203, 0.5221, 0.25], ["O", "12i", 0.1781, 0.7599, 0.5706]], "relaxed_in": "r²SCAN+U (U = 2.5 eV on Fe)", "starting_structure": "a measured one from the Crystallography Open Database"}, "values": {"anisotropy_constant_MJ_per_m3": -0.23, "anisotropy_energy_meV_per_magnetic_atom": -0.14, "easy_plane_at_right_angles_to": "c", "direction_is_clear_of_the_known_error": false, "orbital_moments_μB": {"spins along c": {"Fe": 0.016}, "spins along a": {"Fe": 0.017}}}, "ground_state": {"method": "r²SCAN+U", "program": "dft", "energy_above_hull_meV_per_atom": 0, "magnetic_order": "antiferromagnetic"}, "notes_on_the_results": {"notes": ["In the calculated order, spins are opposed in all of the Fe–Fe pairs at 3.00 Å. The real crystal's pattern can be another.", "Spin–orbit coupling is added to the collinear state by second variation. In r²SCAN the spin moments within atomic spheres are Fe ±3.85, O2 ±0.09 μB. This calculation leaves out the U, so its moments and gap differ from the ground state's. Without spin–orbit coupling, and on a rough k-mesh, the gap is about 2.0 eV.", "The spins come out lying in the plane at right angles to c. Along c they cost 0.141 meV per magnetic atom more, so K = −0.225 MJ/m³. In our tests on insulators semilocal functionals have missed by as much as this K, so which direction is easiest is in some doubt.", "In meV per magnetic atom, the energy along a less that along c is made of −0.043 from spin–orbit coupling in second variation and −0.098 from the dipolar fields between the atoms (without a sample's shape). Half the change in each element's spin–orbit energy is Fe −0.004, Se −0.049, O +0.010. That splits what two elements cause together equally between them, and would add up to the first part if second order were exact.", "Orbital moments are means over a site's atoms, projected on orthogonalised (Löwdin) atomic orbitals, in second variation, and positive where parallel to the atom's spin.", "The dipolar part is summed over the spin density of the run without spin–orbit coupling. It leaves out each atom's field on itself, taking an atom to be all the points that lie nearest to it. With touching spheres as the atoms, it would be −0.096 meV per magnetic atom, in place of −0.098.", "In its projected form, r²SCAN sees the spin density only along the direction that is being tested, so a tilt of the spins away from that direction has no exchange field. Symmetry lets the spins cant when they lie along some of these directions. The projected form leaves out the energy of that canting, which can exceed the whole anisotropy, and reverse its sign. Second variation in the multicollinear form, which includes canting but can also give an ion a false anisotropy, above all one of spin ½, would make the whole energy along a less that along c −0.116 meV per magnetic atom, in place of −0.141.", "The finest k-mesh has 216 points, with a smearing of 0.05 eV. The directions are compared by their free energies at that smearing. The PAW data and the cutoff, of 594 eV, are the defaults of the DFT code."]}, "run_times": {"this_property": ["r²SCAN single point (28 atoms, 3×3×3 k-mesh, spin-polarised): 30 s on 8 vCPUs (Intel Xeon).", "NumPy and SciPy, dipolar sum over the spin density: 32 s on 8 vCPUs (Intel Xeon).", "r²SCAN single point with force-theorem magnetic anisotropy, continued from the converged state, 2 runs (28 atoms, 3×3×3 k-mesh, 6×6×6 k-mesh for the non-self-consistent bands, spin-polarised): 4.3 to 5.6 min each on 8 vCPUs (Intel Xeon).", "Together these used 88 vCPU-minutes."]}}